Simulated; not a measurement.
{"formula": "BaSrZn3", "space_group": "Cmcm", "property": "one free layer's structure and bands, and the energy to peel it off the crystal", "method": {"name": "r²SCAN+rVV10", "program": "dft", "known_error": "In our tests its exfoliation energies lay within the wide scatter of measurements for three crystals and 35% under the one measurement for a fourth, and of gapless layers only graphene has been compared, whose work function it put 0.3 eV too low."}, "notes": ["The layer's values leave out spin–orbit coupling.", "The layer was relaxed with about 14 Å of vacuum between its images, keeping its symmetry, and wasn't tested for distortions or unstable vibrations. Its cell is converged to about 0.3% by its stress, with any steps made between relaxations in fixed cells.", "The space group and the ground state are the bulk crystal's, as are the sizes of the errors in the later notes, though their warnings about the method hold for the layer too."], "caution": "Some of these results are doubtful; see the notes after them.", "values": {"exfoliation_energy_meV_per_Å2": 36.6, "exfoliation_energy_meV_per_atom": 71, "layer_band_gap_eV": 0.0, "layer_states_at_fermi_level_per_eV_per_atom": 0.8, "layer_work_function_eV": 2.47, "layer_magnetic_order": "none", "layer_thickness_between_outermost_nuclei_Å": 11.97, "layer_strain_when_freed_percent": {"least": -1.5, "greatest": -1.2}, "layer_spacing_in_the_crystal_Å": 15.01, "shortest_contact_between_layers_Å": 4.52}, "structure": {"free_layer": {"layer_group_in_its_standard_setting": "pmma", "cell": {"a": 4.246, "b": 4.46, "gamma": 90.0}, "columns": ["element", "x", "y", "height_Å"], "atoms": [["Ba", 0.0, 0.75, -5.986], ["Ba", 0.0, 0.25, 5.986], ["Sr", 0.0, 0.25, -1.922], ["Sr", 0.0, 0.75, 1.922], ["Zn", 0.5, 0.25, -4.516], ["Zn", 0.5, 0.75, -3.263], ["Zn", 0.5, 0.75, -0.653], ["Zn", 0.5, 0.25, 0.653], ["Zn", 0.5, 0.25, 3.263], ["Zn", 0.5, 0.75, 4.516]], "relaxed_in": "r²SCAN+rVV10"}, "bulk_crystal": {"cell": {"a": 4.31, "b": 30.02, "c": 4.513}, "sites": [["Ba", "4c", 0, 0.1956, 0.25], ["Sr", "4c", 0, 0.9367, 0.25], ["Zn", "4c", 0, 0.3501, 0.25], ["Zn", "4c", 0, 0.5213, 0.25], ["Zn", "4c", 0, 0.607, 0.25]], "relaxed_in": "r²SCAN+rVV10", "starting_structure": "a calculated one from the Alexandria database"}}, "ground_state": {"method": "r²SCAN+rVV10", "program": "dft", "energy_above_hull_meV_per_atom": 22, "magnetic_order": "none"}, "notes_on_the_results": {"notes": ["Those differ slightly, which adds to the error of any difference between the runs, and can by itself fail a check.", "The shortest contact between the crystal's layers is Ba–Ba, which may be partly a chemical bond, unlike those in the van der Waals crystals of our tests."]}, "run_times": {"this_property": ["r²SCAN+rVV10 single point, 3 runs (10 atoms, 780 k-points): 22 to 45 s each on 16 vCPUs (AMD EPYC), summing to 90 s.", "r²SCAN+rVV10 single point, 4 runs (10 atoms, cell with vacuum): from 20 s (169 k-points) to 73 s (156 k-points, spin-polarised) on 16 vCPUs (AMD EPYC), summing to 3.0 min.", "r²SCAN+rVV10 relaxation in a fixed cell, 4 runs (10 atoms, 156 k-points, cell with vacuum): from 54 s (3 steps) to 86 s (4 steps) on 16 vCPUs (AMD EPYC), summing to 4.6 min.", "r²SCAN+rVV10 single point with band energies (10 atoms, 169 k-points, bands at 114 k-points, cell with vacuum): 31 s on 16 vCPUs (AMD EPYC).", "Together these used 2.6 vCPU-hours."]}}